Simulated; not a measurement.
{"formula": "MgHgTe2", "space_group": "P-4m2", "property": "second-order optical susceptibility", "method": {"name": "r²SCAN perturbation theory to third order, for the electrons at low frequency with the ions held, on the structure from r²SCAN+rVV10", "program": "The DFT code, with our own scripts for the figures over directions", "known_error": "In our tests on CdTe, ZnGeP₂, GaAs and ZnO, whose gaps in r²SCAN are under 1.5 eV, the largest entries were 1.2, 1.2, 1.35 and 3.2 times those measured with infrared light (ZnO's by Zu et al., arXiv:2304.14532), and a smaller entry was far rougher."}, "notes": ["The response has local fields but no excitons, and keeps r²SCAN's own gap, which is about 1.0 eV on its k-mesh, though a mesh can miss the band edges.", "d is half of χ⁽²⁾, in Voigt's notation with x, y and z along a, b and c. Symmetry, and Kleinman's at low frequency, gives the entries that aren't listed, and all change sign in the inverted crystal.", "A powder's d is Kurtz and Perry's root mean square over orientations, which ignores phase matching. The largest d is a size, without its sign.", "A direction in square brackets is a lattice vector's.", "The tests that give the known error had no compound of Hg.", "The values leave out spin–orbit coupling.", "The remaining notes are on the crystal's structure and ground state.", "Without spin–orbit coupling, a narrow gap in r²SCAN+rVV10 of a compound of Sb, Te, Hg or Tl can be too wide as well as too narrow.", "With spin–orbit coupling a gap in r²SCAN+rVV10 is usually too narrow, so it needn't be nearer the real one than the gap without."], "structure": {"cell": {"a": 4.606, "c": 6.416}, "sites": [["Mg", "1a", 0, 0, 0], ["Hg", "1c", 0.5, 0.5, 0.5], ["Te", "2g", 0, 0.5, 0.2432]], "relaxed_in": "r²SCAN+rVV10", "starting_structure": "a calculated one from the Open Quantum Materials Database"}, "values": {"powder_d_pm_per_V": 73.4, "largest_d_with_pump_and_harmonic_polarised_alike_pm_per_V": 100, "light_polarised_for_that_d": "along [201]", "d_pm_per_V": {"d31": -86.9}, "refractive_indices_for_light_polarised": {"across c": 2.844, "along c": 2.751}, "miller_ratio_pm_per_V": 0.222}, "ground_state": {"method": "r²SCAN+rVV10", "program": "dft", "energy_above_hull_meV_per_atom": 15, "magnetic_order": "none"}, "notes_on_the_results": {"notes": ["Miller's ratio is the powder's d over the cube of the mean linear susceptibility. The run bounds its own numerical error at 0.04 pm/V in an entry of d."]}, "run_times": {"this_property": ["r²SCAN DFPT Raman tensors and χ⁽²⁾ with their ground state (4 atoms, 100 k-points, 1,296-point k-mesh for the density and further k-points of its own for the field's response): 3.6 min on 16 vCPUs (AMD EPYC)."]}}